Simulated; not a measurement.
{"step": "CHOH* → CH* + OH*", "face": "CoSi₂(110)", "about": "Part of a network of reactions for the thermal atomic layer deposition of CoSi2 on itself. The slab was cut from the crystal at rev-vdW-DF2's lattice (a = 5.349 Å), and is 7.6 Å thick, with its lowest 60% of atoms held and Co and Si outermost. In rev-vdW-DF2 its surface energy is 16% above that of the lowest face that was tried, (111), at chemical potentials midway between those of the film's equilibria with its two neighbouring solids. In rev-vdW-DF2's tests of this slab with Cl, CO and an adatom, a finer k-mesh than the energies' moved an energy of adsorption by up to 0.03 eV (1.8%), a wider cell (where the site was the same) by 0.02 eV (1.3%), and more held layers by 0.03 eV (1.8%), where the percentages are of those energies' mean size.", "method": "Plane-wave PAW DFT in our DFT code. rev-vdW-DF2 made the structures and vibrations, from starts that learned potentials proposed, and r²SCAN+rVV10, optB88-vdW and RPBE are single points on those structures. optB88-vdW is close kin to rev-vdW-DF2, so their agreement shows little, and RPBE has no dispersion, so it binds large fragments too weakly. A star marks what is adsorbed. Each fragment is alone in its cell on a clean face, where a film that grows is crowded and rough. Energies are electronic, with no zero-point energy unless they say so. The slab is Co30Si60, with its lowest 54 atoms held, in a cell of 1.21 nm² by 22.5 Å, with a dipole correction. Its k-mesh is 2×2 shifted for structures and 3×3 shifted for energies, which are extrapolated from a Gaussian smearing of 0.2 eV. Each energy had a search for lower electronic states. rev-vdW-DF2's also tested for a magnet, and the other methods have spin only where it found one. Wavenumbers are with the slab held still, so by the reduced mass the stretch of a bond to one of its atoms is too low, by up to about half where that atom is much the lighter. Reactants and products are each at their lowest found, and apart, from runs that aren't among those timed here. Atoms count as bonded within 1.22 times the sum of their covalent radii plus 0.1 Å, and hollows of different stacking aren't told apart.", "search": "The learned potential PET-MAD began 18 scans and 40 guesses with the bonds half made, and refined the lowest, which it also tried at 24 other places. Another learned potential climbed from 32 copies of the lowest tops. DFT tried 3 of the lowest paths, and a lower one may exist. Moves between sites and conformers are taken to be faster than the step. One calculator jumped between all these structures, which is the likely cause of any warning on its trajectory's energy.", "known_errors": ["Against 15 barriers of small molecules on Ru, Rh, Ir and NiAl, derived from measurements (three are those of functionals that match molecular beams, one of them RPBE), the mean absolute error was 0.41 eV (46% of the mean size) in rev-vdW-DF2, 0.50 (55%) in r²SCAN+rVV10, 0.35 (39%) in optB88-vdW and 0.16 (18%) in RPBE. On average rev-vdW-DF2 put the 7 from the gas 0.56 eV (77%) too low, the 5 splittings on the surface 0.29 eV (31%) too low and the 3 recombinations 0.28 eV (22%) too high. In rev-vdW-DF2, 29 differences between them of over 0.2 eV (0.87 on average) were 58% off, and 86% had the right sign. So rev-vdW-DF2 missed our pass mark (0.2 eV and 25%, with differences under 50% off and 85% right in sign). RPBE met it. Trends between faces are barely tested. No measured case had a halogen, a precursor or a large ligand, or was on Mo or a silicide.", "A random 162 steps were searched again on PET-MAD alone, about three times as hard and from another seed. In rev-vdW-DF2 its top was over 0.1 eV lower (about 14% of a typical barrier) in 24, and that much higher in 11. Only 10 of the lower ones were converged saddles that lead to the products, and those were at most 0.5 eV lower.", "As a test of the program alone, VASP made r²SCAN+rVV10 single points on the same structures for 1099 steps of smaller fragments without spin. Its barriers differed from our DFT code's by a mean 0.004 eV (0.6% of their mean size), and by at most 0.03."], "outcome": "The top is a saddle that was converged on DFT's forces, with a negative curvature along its mode. DFT relaxations from its two sides gave the structures before and after it. Those could stop at 0.05 eV/Å, so either may be a shelf and no true minimum.", "top_above_the_reactants_eV": {"rev-vdW-DF2": 0.65, "r²SCAN+rVV10": 0.6, "optB88-vdW": 0.65, "RPBE": 0.84, "range": "0.24 eV, 35% of their mean size (0.05 eV without RPBE)"}, "reaction_energy_eV": {"rev-vdW-DF2": -1.31, "r²SCAN+rVV10": -1.59, "optB88-vdW": -1.31, "RPBE": -1.18, "range": "0.41 eV, 30% of their mean size (0.28 eV without RPBE)", "signs": "agree"}, "rates": {"about": "By transition-state theory, at kT/h over the highest in free energy of the top and the two sides, with no tunnelling, diffusion or count of equivalent paths. Where two fragments meet, a constant is per site, and is to be multiplied by both coverages. The adsorbate's atoms vibrate harmonically on a rigid slab, with imaginary modes and those under 50 cm⁻¹ raised to that, which understates the entropy of what is loosely bound.", "°C": [200, 300, 400], "forward": {"rev-vdW-DF2_zero_point_change_to_the_top_eV": -0.08, "rev-vdW-DF2_prefactor_over_the_top_at_300_°C_per_s": "2.5e+12", "log10_rate_constant_per_s": {"rev-vdW-DF2": [6.3, 7.4, 8.2], "r²SCAN+rVV10": [6.8, 7.8, 8.5], "optB88-vdW": [6.3, 7.4, 8.2], "RPBE": [4.3, 5.7, 6.8], "range": [2.5, 2.1, 1.7], "range_without_RPBE": [0.5, 0.4, 0.3]}}, "backward": {"rev-vdW-DF2_zero_point_change_to_the_top_eV": -0.03, "rev-vdW-DF2_prefactor_over_the_top_at_300_°C_per_s": "5.4e+12", "log10_rate_constant_per_s": {"rev-vdW-DF2": [-7.9, -4.2, -1.7], "r²SCAN+rVV10": [-10.3, -6.2, -3.4], "optB88-vdW": [-7.8, -4.2, -1.6], "RPBE": [-8.4, -4.7, -2.1], "range": [2.5, 2.0, 1.8], "range_without_RPBE": [2.5, 2.0, 1.8]}}}, "in_rev-vdW-DF2": {"apart": {"CHOH*": "C to 2 Si", "CH*": "C to 2 Co and 2 Si", "OH*": "O to 2 Si"}, "along_the_path": {"before": {"eV_against_the_top_on_the_structures_mesh": -0.37, "parting_C1–O3_Å": 1.48, "bonded": "C to 1 Co and 1 Si; O to 1 Si"}, "top": {"eV_against_the_top_on_the_structures_mesh": 0.0, "parting_C1–O3_Å": 1.98, "bonded": "C to 1 Co and 1 Si; O to 1 Si"}, "after": {"eV_against_the_top_on_the_structures_mesh": -0.84, "parting_C1–O3_Å": 3.4, "bonded": "C to 1 Co and 1 Si; O to 1 Co and 1 Si"}}, "at_the_top": {"bonds_to_the_slab_Å": {"C1–Co(s)": [1.82], "C1–Si(s)": [1.88], "O3–Si(s)": [1.79]}, "own_bonds_Å": {"C1–H2": 1.09, "O3–H4": 0.99}, "bader_charge_e": -1.37, "bader_charges_e": {"C1": -0.78, "H2": 0.1, "O3": -1.22, "H4": 0.53}, "work_function_eV": {"clean": 5.09, "with_it": 4.91}, "d_band_centre_of_the_bonded_atoms_when_clean_eV": -1.17, "largest_move_of_a_slab_atom_Å": 0.29, "wavenumbers_cm-1": "322i 189 230 417 476 527 578 721 901 921 3068 3289", "structure_Å": "C1 0.00 0.00 1.30; H2 0.16 -0.02 2.39; O3 -1.58 1.17 1.52; H4 -2.44 0.66 1.50; Co(s) 0.82 0.97 -0.01; Si(s) 0.00 -1.44 0.10; Si(s) -1.22 2.13 0.05"}}, "run_times": ["a search for a fragment's poses with the learned potential PET-MAD (94 atoms): 421 s on 16 vCPUs (Intel Xeon).", "a search for a step's saddles with the learned potential PET-MAD (94 atoms): 2,492 s on 16 vCPUs (Intel Xeon).", "rev-vdW-DF2 search for a saddle and its ends in our DFT code, with the learned potential PET-MAD choosing the steps, 2 runs (94 atoms): 498 to 1,241 s each on 16 vCPUs (AMD EPYC, Intel Xeon).", "rev-vdW-DF2 relaxation of a slab in our DFT code (90 atoms): 25 s on 16 vCPUs (AMD EPYC).", "rev-vdW-DF2 single point on a slab in our DFT code, with a search for lower electronic states, 3 runs (90 to 94 atoms): 28 to 338 s each on 16 vCPUs (AMD EPYC).", "r²SCAN+rVV10 single point on a slab in our DFT code, with a search for lower electronic states, 2 runs (90 to 94 atoms): 234 to 448 s each on 16 vCPUs (Intel Xeon).", "optB88-vdW single point on a slab in our DFT code, with a search for lower electronic states, 2 runs (90 to 94 atoms): 38 to 46 s each on 16 vCPUs (AMD EPYC, Intel Xeon).", "RPBE single point on a slab in our DFT code, with a search for lower electronic states, 2 runs (90 to 94 atoms): 50 to 108 s each on 16 vCPUs (Intel Xeon).", "searches for saddles and their ends with a learned potential, and not DFT (94 atoms): 13 s on one shared H100.", "rev-vdW-DF2 force constants of an adsorbate by finite differences in our DFT code (94 atoms): 1,098 s on 16 vCPUs (Intel Xeon)."]}